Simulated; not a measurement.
{"film": "amorphous InGaZnO₄ (cooled at 270 K/ps)", "defect": "two H in an oxygen vacancy", "method": "Plane-wave PAW DFT in VASP 6.6.1, with the potentials In_d, Ga_d_GW, Zn, O and H, at 450 eV, in a periodic amorphous cell of about 72 metal atoms, made self-consistent at the one k-point (¼, ¼, ¼). Each run begins with a rough one in PBEsol, which in a charged cell gives a BRMIX warning, as it starts from neutral atoms. Every run is a single point at a structure that r²SCAN relaxed in our DFT code, in a cell that a learned potential had quenched. A defect's structure is a minimum from a search about one site. It needn't be the lowest there, nor its charge the stable one. The cell has one defect for about 100 O, and a uniform background cancels any charge. Its O are matched to the perfect film's by the least movement, which also names any vacant site, and a distance from the defect is from the nearest of that site and its H. r²SCAN and LAK are meta-GGAs, and HSE06 is a screened hybrid. A shift is a core electron's binding energy, as XPS sees it, less its element's mean in the perfect cell. An initial-state shift has no hole, and is that of the depth of r²SCAN's 1s level, for the metals too. A shift with the hole comes from the cost in total energy of taking an electron from one atom's O 1s, In 3d, Ga 2p or Zn 2p shell and out of the cell, while the valence electrons relax, without spin, and the atoms and the other core electrons are held. That cost less the 1s level's depth is set against its mean over eight O, or two atoms of that metal, drawn at random from the perfect cell, and the difference is added to the initial-state shift. A defect's cell is aligned with the perfect one on the levels of the half of the atoms that lie furthest from the defect. The atoms described are any hydroxyl's O, the nearest metal to any H on metal and, where electrons are trapped, the nearby metal or pair of metals whose spheres gain most s electrons in r²SCAN. Beside an H, those must also match the metals that hold the electrons in our DFT code. If that leaves no O or no metal, the most changed one is added, which is that within 4 Å whose 1s level the defect moves most, up or down. In, Ga and Zn count as bonded to O within 2.65, 2.35 and 2.5 Å, and to H within 2.45, 2.2 and 2.25, and H to O within 1.3.", "film's_making": "The film is modelled by 8 cubic, periodic and stoichiometric cells of 168 atoms, with no surface and no hydrogen of their own. A learned potential cooled each from a melt, at 270 K/ps from 1,900 to 700 K, at no pressure. r²SCAN relaxed the cells to zero pressure, though a cube keeps a shear stress of about 1 GPa, and aged them: it put a vacancy (neutral, and +2) or a proton at each O, or a hydride beside each metal atom, relaxed, undid that and relaxed again, and kept any form that was over 0.04 eV lower with no O–O or metal–metal bond. A wider search can still find lower ones. A sputtered or ALD film isn't made so, and its structure may differ.", "known_errors": "An initial-state shift can have the wrong sign beside a defect: in our first 450 or so defects, r²SCAN's hole added 0.4 to 1.0 eV at a hydroxyl, and took 0.3 to 1.0 eV from a metal with trapped electrons, 0.2 ± 0.1 from a hydride's metal and 0.1 ± 0.2 from an O beside a vacancy. Beside a charged defect that was alone, with no free carriers, the shifts would be roughly 0.2 eV higher for each positive charge and lower for each negative one, which can be 100% of them, and that isn't added. The few drawn atoms leave the zero of the shifts with a hole unsure by about 0.04 eV, or 8% of a shift of 0.5 eV. In five defects' cells, a cutoff of 600 eV or four k-points moved r²SCAN's shifts by at most 0.01 eV, or 2% of their mean size. Between gases, such shifts were within about 5% of those of PySCF with all electrons, though each metal had only two or three gases. No larger cell was tried, and no second code has repeated a film.", "lab_check": "Against hydroxyls' measured O 1s shifts in eight crystalline hydroxides and oxyhydroxides, r²SCAN's were 14% (0.16 eV) off on average, mostly too small, which passes our bar of 25%. LAK's and HSE06's were 12% off. In amorphous InGaZnO₄, ZnGa₂O₄ and ZnAl₂O₄, seven separations of O 1s from a metal's line, less the same in that metal's own oxide, were 92% (0.23 eV) off in r²SCAN, which misses that bar, though the sources themselves scatter by 0.1 to 0.3 eV. The shifts of metal–metal bonds in GaSe and InSe had the right sign and were 33% too small, but are too few for a test. No shift at a vacancy or a hydride was checked.", "series": "XPS shifts: pairs of H in oxygen vacancies in amorphous InGaZnO₄ (cooled at 270 K/ps)", "cell": {"name": "cell 4, site 79", "atoms_with_no_defect": "In24 Ga24 Zn24 O96", "side_Å": 12.87, "film's_density_g/cm³": 5.75}, "charge": "+2", "hydrogen_is": "one H on metal and a hydroxyl", "metals_about_the_vacant_site_in_the_perfect_film": "InGaZn2", "atoms_within_4_Å_of_the_defect_or_described_below,_by_their_numbers_in_this_cell,_xyz_in_Å": "the vacant site: -0.36 0.11 0.06; H 167: 0.00 0.00 0.00; H 168: 3.56 0.16 0.69; O 98: 3.60 -0.07 -0.26; Ga 26: 0.54 -1.03 1.16; In 13: 0.46 1.23 -1.57; O 107: 4.48 2.13 1.29; O 140: 3.93 -0.40 2.86; Ga 39: 3.76 1.48 -1.26; Zn 61: -2.08 -0.76 -1.35; Zn 68: 5.29 -1.10 -0.55; Zn 58: -2.25 1.71 0.52; O 113: -1.17 2.50 -0.87; O 106: 1.05 0.16 2.47; O 73: 1.66 -2.22 0.25; O 165: -0.88 -2.09 1.70; O 139: -1.29 0.43 -2.61; O 92: 4.76 -2.44 0.81; O 121: 1.27 -0.57 -2.58; O 148: 2.21 2.37 -0.86; O 81: -3.37 0.33 -0.22; In 5: 5.48 1.19 3.04; Ga 33: 4.94 -1.94 2.68; O 161: -1.87 1.90 2.37; Ga 36: 2.39 0.07 3.78; O 87: -2.07 -2.56 -0.91; O 76: -6.11 0.08 -0.49; In 23: 2.96 3.52 0.93; Ga 42: 6.09 2.45 0.37; Ga 38: 3.02 -3.34 0.84; In 12: 0.11 2.08 2.97; O 120: 5.36 2.46 -1.35; O 143: -6.40 -0.76 2.62; O 112: 4.49 -1.73 -2.29; In 4: 2.28 -2.22 -1.86; O 122: 0.89 3.36 1.47; Zn 67: -1.19 -3.60 0.44; O 118: 3.81 1.04 -3.05; Ga 27: -2.26 -1.74 2.87; O 105: 2.91 1.81 4.23; Zn 60: -2.25 2.26 -2.67", "atoms": [{"line": "O 1s of atom 98", "is": "a hydroxyl's O", "neighbours_(and_how_many_O_each_metal_has)": "Ga at 1.85 Å (4 O), Zn at 1.99 Å (4 O); H at 0.975 Å", "from_the_defect_Å": 0.98, "in_the_perfect_film": "Ga at 1.80 Å (4 O), Zn at 1.93 Å (4 O), In at 2.25 Å (6 O)", "moved_from_there_Å": 0.46, "initial-state_shift_in_r²SCAN_eV": 1.06, "of_which_the_change_from_the_perfect_film_eV": 1.5, "shift_with_the_hole_eV": {"r²SCAN": 2.0, "LAK": 2.15, "HSE06": 2.04}}, {"line": "Ga 2p of atom 26", "is": "the nearest metal to an H on metal", "neighbours": "O at 1.84, 1.85 and 1.87 Å; H at 1.65 Å; nearest metal Zn at 3.17 Å", "from_the_defect_Å": 1.65, "in_the_perfect_film": "O at 1.84, 1.84, 1.88 and 1.88 Å; nearest metal Zn at 3.14 Å", "moved_from_there_Å": 0.03, "initial-state_shift_in_r²SCAN_eV": 0.77, "of_which_the_change_from_the_perfect_film_eV": 0.6, "shift_with_the_hole_eV": {"r²SCAN": 0.58, "LAK": 0.57, "HSE06": 0.63}}], "other_atoms_within_4_Å": {"columns": "the atom (and its neighbours), its distance from the defect in Å, its initial-state shift in r²SCAN, and the change in that from the perfect film, in eV", "rows": ["In 13 (5 O and 1 H, was 6 O) 2.05 0.45 0.58", "O 107 (In2Ga) 2.26 0.06 0.16", "O 140 (InGa2) 2.28 -0.22 0.14", "Ga 39 (4 O) 2.36 0.43 0.47", "Zn 61 (3 O, was 4 O) 2.38 0.65 0.61", "Zn 68 (4 O) 2.47 0.53 0.11", "Zn 58 (3 O, was 4 O) 2.52 0.92 0.59", "O 113 (InZn3) 2.69 0.39 0.44", "O 106 (InGa2) 2.69 0.60 0.19", "O 73 (InGa2) 2.79 0.90 0.29", "O 165 (Ga2Zn) 2.79 0.72 0.25", "O 139 (In2Zn2) 2.84 0.11 0.49", "O 92 (InGa2Zn) 2.87 0.82 0.10", "O 121 (In3) 2.93 0.20 0.31", "O 148 (In3Ga) 3.01 0.47 0.26", "O 81 (GaZn3) 3.03 0.40 0.16", "In 5 (6 O) 3.21 -0.02 0.06", "Ga 33 (5 O) 3.21 0.04 0.08", "O 161 (InGaZn) 3.30 0.58 0.22", "Ga 36 (4 O) 3.30 -0.09 0.08", "O 87 (InZn3) 3.31 -0.17 0.03", "O 76 (GaZn2, was Ga2Zn2) 3.41 0.24 -0.20", "In 23 (5 O) 3.42 0.26 0.04", "Ga 42 (4 O, was 5 O) 3.42 0.08 0.03", "Ga 38 (5 O) 3.55 0.66 0.07", "In 12 (5 O) 3.55 0.43 0.10", "O 120 (InGa2Zn) 3.56 0.73 0.32", "O 143 (InGaZn2) 3.61 -0.48 0.04", "O 112 (In2GaZn) 3.65 0.93 0.43", "In 4 (5 O, was 6 O) 3.68 0.79 0.29", "O 122 (In2Zn2) 3.76 0.20 0.05", "Zn 67 (4 O) 3.81 0.24 0.08", "O 118 (In3Ga) 3.85 0.53 0.23", "Ga 27 (4 O) 3.87 0.07 0.04", "O 105 (Ga2Zn) 3.95 -0.34 0.01", "Zn 60 (4 O) 3.96 0.26 0.24"]}, "initial-state_shifts_in_r²SCAN_of_the_cell's_94_O_other_than_a_hydroxyl's": {"mean_change_from_the_perfect_film_of_the_20_within_4_Å_eV": 0.2, "greatest_eV": {"here": 0.93, "at_the_same_sites_in_the_perfect_film": 0.72}, "number_over_+0.8_eV": {"here": 3, "at_the_same_sites_in_the_perfect_film": 0}}, "rough_addition_to_the_shifts_beside_the_defect_if_it_were_alone,_with_no_background_or_free_carriers,_as_a_point_charge_in_the_film's_calculated_static_permittivity_eV": 0.43, "mean_seconds_for_one_hole_on_16_vCPUs,_with_the_last_two_starting_from_r²SCAN's_orbitals": {"the start in PBEsol": 286, "r²SCAN": 459, "LAK": 561, "HSE06": 2848}, "run_times": ["r²SCAN ground state, with core levels and field gradients, in VASP, 2 runs (168 to 169 atoms): 773 to 905 s each on 16 vCPUs (Intel Xeon).", "single points with a core hole in r²SCAN, then LAK, then HSE06, in VASP, 2 runs (169 atoms): 4,132 to 4,180 s each on 16 vCPUs (AMD EPYC).", "LAK ground state, with core levels and field gradients, in VASP (169 atoms): 864 s on 16 vCPUs (Intel Xeon).", "HSE06 ground state, with core levels and field gradients, in VASP (169 atoms): 4,084 s on 16 vCPUs (Intel Xeon)."]}